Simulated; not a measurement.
{"material": "amorphous SiO₂/largely crystalline HfO₂ with an oxide layer of 75% In and 25% Ta", "family": "dipole layers between amorphous silica and largely crystalline hafnia", "design": {"dopant": "Ta", "codopant": "In", "share": 75}, "added_cations_1e14_per_cm2": {"In": 5.44, "Ta": 1.81}, "method": "Learned potentials made this structure. NEP89 quenched the two films, and PET-MAD relaxed them, and then, with every mass set to 25 u, melted the middle of the stack at 5000 K, held it at 3200 K for 4.5 ps, cooled it to 1400 K in 9 ps and then to 100 K, and relaxed it. r²SCAN at 500 eV (PAW, Γ point, dipole correction) then relaxed it for up to 12 steps, towards 0.12 eV/Å. Atoms tagged 0 stayed where the potentials put them, and those tagged 2 moved as one body. The undoped stacks' and crystalline oxides' values were calculated beforehand in the DFT code, with the same PAW files. A threshold shift is the vacuum step of a blank, which is the same stack with a layer of HfO₂, less this stack's.", "check_against_measurements": "This method missed its check: for six elements, differences between mean shifts were 0.32 V off, where 0.25 was allowed and predicting no change gives 0.44. That supports a large change's direction, and not its size. The other quantities are unchecked. No measured shift was compared for In.", "limits": "There is no silicon channel, gate metal or fixed charge, and the layer was put at the interface by hand. The potentials have no explicit long-range electrostatics. PET-MAD's energies favour large dipoles more than r²SCAN's do, so it probably exaggerates differences between layers. The slab's free faces can set its gap. The melt's height is fixed by an assumed volume for each oxide, which the added thickness mostly repeats.", "note": "This is one small glass. Its step scatters from glass to glass by 0.6 to 1.2 V, depending on the layer, so only the mean of many is a prediction. A state's shares are as the DFT code divides it among the atoms, and another division would give other shares.", "zero_of_the_shifts": "The blank only adds HfO₂ to HfO₂, which should shift nothing, yet its vacuum step lies 0.26 ± 0.05 V from that of the stack with no layer, for an unknown cause. So the zero of these shifts is unsure by about that much, and those from the blank were mostly more negative than the measured ones. This layer's mean shift is negative from the blank and positive from the stack with no layer, so the calculation doesn't show which way it moves a threshold.", "threshold_shift_of_all_cells_V": {"mean": -0.159, "standard_error": 0.066, "cells": 127, "mean_from_the_stack_with_no_layer": 0.106}, "r2SCAN": {"vacuum_step_hafnia_less_silica_eV": -2.206, "slab_gap_eV": 3.272, "highest_filled_state_shares": {"Si": 0.03, "O": 0.95, "Hf": 0.0, "Ta": 0.0, "In": 0.02}, "lowest_empty_state_shares": {"Si": 0.02, "O": 0.55, "Hf": 0.09, "Ta": 0.04, "In": 0.3}, "threshold_shift_V": 1.585, "largest_force_left_eV_per_angstrom": 0.064, "dopants": {"In": {"effective_coordination_number": 4.7, "oxygen_bond_angstrom": 2.115, "share_of_its_oxygens_on_Si": 0.39, "share_of_its_oxygens_on_Hf": 0.57}, "Ta": {"effective_coordination_number": 5.95, "oxygen_bond_angstrom": 1.993, "share_of_its_oxygens_on_Si": 0.17, "share_of_its_oxygens_on_Hf": 0.58}}, "Si_O_Si_bridges": 40, "oxygens_on_one_Si": 16, "O_O_bonds": 0}, "structure_from_the_learned_potentials": {"cell_angstrom": [10.5, 10.5, 30.0], "elements": "Si O O Si Si O O O O Si O O O Si O Si O Si O O O O Si O Si Si Si Si O O Si O O O Si Si Si Si O O O O Si O O O Si O O O O O O O O Si O O O O O O O O O Si O Si O Si O Si O O O Hf O O Hf O Hf Hf Hf O O Hf Hf O Hf O O O Hf O Hf O O O O O Hf Hf O O Hf O Hf O O O O O O Hf Hf O O Hf O O O O O Hf O Hf O O O Hf O Hf O O O Hf Hf O O Hf O O O O O Ta In O O O In O O In In O O O O In O O Ta In O O", "tags": "0111101011101010110111000111001100110100100001010011111111011110001000012122112121212112222112111121222122111121111221221211222222122112121121211111111111111111111111", "positions_angstrom": [[6.169, 8.598, 8.786], [10.026, 10.106, 12.285], [9.818, 3.209, 9.868], [0.027, 8.592, 11.966], [8.027, 2.16, 14.151], [3.147, 6.063, 7.027], [3.297, 6.167, 11.354], [7.966, 6.501, 6.283], [5.541, 8.326, 10.268], [0.695, 5.543, 16.385], [6.975, 3.405, 14.176], [3.481, 0.656, 8.446], [9.457, 2.679, 14.702], [1.668, 5.991, 7.717], [6.003, 8.025, 12.901], [1.436, 3.488, 6.418], [8.6, 2.193, 17.27], [9.949, 7.89, 14.859], [7.749, 8.847, 8.977], [1.928, 10.3, 13.63], [5.088, 1.362, 10.426], [1.569, 8.108, 11.606], [9.06, 3.06, 6.763], [9.16, 4.525, 7.408], [2.323, 1.757, 8.634], [8.657, 0.289, 11.709], [3.792, 5.015, 12.348], [1.82, 6.678, 10.831], [2.502, 4.258, 5.404], [5.231, 5.897, 5.627], [8.657, 7.73, 9.746], [3.354, 1.536, 12.256], [0.892, 1.212, 9.156], [1.892, 6.64, 9.196], [6.644, 8.307, 11.498], [1.916, 1.253, 12.958], [6.396, 6.218, 6.77], [7.676, 0.932, 16.808], [6.425, 4.864, 7.708], [9.197, 1.808, 7.797], [7.43, 1.037, 15.204], [5.918, 7.503, 7.626], [6.14, 3.351, 7.131], [2.119, 2.193, 7.082], [5.834, 2.175, 8.2], [2.856, 2.755, 9.863], [3.899, 4.96, 6.054], [8.499, 7.705, 15.498], [10.445, 3.09, 5.823], [4.702, 3.563, 6.382], [3.836, 3.599, 15.313], [0.79, 1.849, 11.99], [0.682, 5.654, 11.317], [1.858, 2.194, 14.288], [4.732, 5.543, 13.536], [3.982, 2.356, 11.039], [4.516, 3.789, 11.573], [8.942, 0.756, 10.192], [7.493, 2.953, 6.248], [2.455, 4.421, 13.14], [7.698, 7.158, 10.945], [9.928, 8.342, 10.478], [8.186, 1.51, 12.677], [9.209, 6.753, 8.614], [0.376, 6.528, 6.796], [5.028, 0.92, 8.865], [7.451, 9.715, 11.648], [9.854, 1.72, 9.279], [5.696, 10.062, 8.365], [9.309, 6.097, 7.166], [1.32, 4.409, 7.777], [2.416, 3.636, 14.567], [7.358, 10.097, 22.778], [0.275, 9.162, 15.371], [2.104, 2.361, 24.543], [5.608, 3.733, 23.068], [7.402, 3.479, 19.154], [5.716, 0.904, 20.381], [3.86, 6.316, 24.171], [1.902, 8.794, 20.962], [2.107, 3.731, 23.07], [5.673, 4.493, 15.154], [9.107, 8.983, 23.071], [8.893, 0.9, 20.239], [5.61, 5.171, 24.594], [7.32, 2.096, 20.549], [0.356, 7.222, 20.55], [7.356, 7.571, 22.586], [0.36, 6.318, 24.171], [0.355, 7.57, 22.586], [9.107, 7.612, 24.544], [5.619, 8.607, 20.919], [10.311, 2.688, 16.478], [5.609, 10.421, 24.594], [2.203, 4.772, 19.23], [3.605, 8.468, 19.196], [8.984, 6.12, 20.625], [9.264, 3.42, 20.868], [2.104, 7.611, 24.546], [0.486, 0.464, 18.998], [2.107, 8.982, 23.072], [7.359, 6.318, 24.17], [3.852, 7.57, 22.587], [0.382, 6.605, 15.28], [0.358, 1.068, 24.168], [0.357, 10.095, 22.78], [0.376, 2.047, 20.376], [5.784, 6.032, 20.596], [2.129, 0.896, 20.736], [0.349, 8.454, 18.976], [0.354, 2.319, 22.584], [3.816, 3.23, 18.797], [1.972, 5.916, 17.318], [9.111, 4.702, 19.118], [7.372, 7.324, 20.482], [9.107, 10.421, 24.594], [3.851, 2.319, 22.585], [5.68, 4.581, 19.027], [0.359, 4.847, 22.781], [2.108, 10.42, 24.595], [2.109, 3.441, 20.85], [5.605, 2.362, 24.54], [4.008, 5.852, 18.811], [4.077, 7.13, 20.575], [2.11, 5.17, 24.596], [3.858, 1.068, 24.169], [9.105, 2.362, 24.54], [3.858, 4.846, 22.781], [5.605, 7.612, 24.542], [9.108, 3.733, 23.068], [3.573, 0.645, 15.866], [7.358, 1.069, 24.167], [3.857, 10.095, 22.781], [6.237, 0.934, 17.606], [0.912, 1.082, 16.404], [5.607, 8.983, 23.07], [3.877, 1.968, 20.448], [7.353, 2.322, 22.584], [5.482, 3.428, 20.863], [9.282, 9.743, 19.086], [9.109, 5.171, 24.594], [9.131, 8.669, 20.945], [7.358, 4.848, 22.778], [0.396, 5.648, 19.286], [9.868, 4.841, 17.051], [1.936, 10.185, 15.628], [4.439, 2.001, 17.059], [3.662, 0.553, 18.856], [7.475, 8.634, 18.953], [7.388, 5.956, 18.532], [4.744, 7.608, 14.304], [8.522, 10.144, 17.271], [2.266, 6.186, 20.714], [7.169, 7.519, 16.976], [3.432, 7.581, 17.24], [3.118, 8.229, 15.27], [1.265, 4.173, 15.61], [5.843, 6.382, 15.709], [5.365, 8.495, 17.257], [0.658, 3.692, 11.234], [0.487, 3.198, 18.704], [9.942, 7.767, 13.226], [2.076, 9.879, 19.325], [5.502, 9.787, 18.918], [5.7, 3.834, 17.058], [2.148, 9.356, 17.418]]}, "structure_after_r2SCAN": {"cell_angstrom": [10.5, 10.5, 30.0], "elements": "Si O O Si Si O O O O Si O O O Si O Si O Si O O O O Si O Si Si Si Si O O Si O O O Si Si Si Si O O O O Si O O O Si O O O O O O O O Si O O O O O O O O O Si O Si O Si O Si O O O Hf O O Hf O Hf Hf Hf O O Hf Hf O Hf O O O Hf O Hf O O O O O Hf Hf O O Hf O Hf O O O O O O Hf Hf O O Hf O O O O O Hf O Hf O O O Hf O Hf O O O Hf Hf O O Hf O O O O O Ta In O O O In O O In In O O O O In O O Ta In O O", "tags": "0111101011101010110111000111001100110100100001010011111111011110001000012122112121212112222112111121222122111121111221221211222222122112121121211111111111111111111111", "positions_angstrom": [[6.169, 8.598, 8.786], [10.078, 9.981, 12.331], [9.81, 3.2, 9.89], [0.068, 8.471, 11.982], [8.203, 2.026, 14.234], [3.147, 6.063, 7.027], [3.354, 6.089, 11.386], [7.966, 6.501, 6.283], [5.551, 8.331, 10.273], [0.841, 5.359, 16.453], [7.162, 3.282, 14.261], [3.481, 0.656, 8.446], [9.637, 2.515, 14.797], [1.668, 5.991, 7.717], [6.029, 8.052, 12.905], [1.436, 3.488, 6.418], [8.86, 1.959, 17.382], [10.106, 7.634, 14.873], [7.749, 8.847, 8.977], [2.001, 10.194, 13.672], [5.097, 1.327, 10.43], [1.608, 8.02, 11.608], [9.06, 3.06, 6.763], [9.16, 4.525, 7.408], [2.323, 1.757, 8.634], [8.744, 0.217, 11.733], [3.85, 4.948, 12.394], [1.879, 6.598, 10.834], [2.502, 4.258, 5.404], [5.231, 5.897, 5.627], [8.653, 7.72, 9.745], [3.362, 1.448, 12.258], [0.892, 1.212, 9.156], [1.892, 6.64, 9.196], [6.663, 8.301, 11.492], [1.947, 1.154, 13.001], [6.396, 6.218, 6.77], [7.884, 0.747, 16.889], [6.425, 4.864, 7.708], [9.197, 1.808, 7.797], [7.608, 0.905, 15.293], [5.918, 7.503, 7.626], [6.14, 3.351, 7.131], [2.119, 2.193, 7.082], [5.834, 2.175, 8.2], [2.852, 2.728, 9.894], [3.899, 4.96, 6.054], [8.674, 7.446, 15.556], [10.445, 3.09, 5.823], [4.702, 3.563, 6.382], [4.019, 3.398, 15.277], [0.795, 1.763, 12.071], [0.769, 5.548, 11.32], [1.942, 2.088, 14.336], [4.855, 5.437, 13.558], [3.982, 2.294, 11.057], [4.534, 3.706, 11.615], [9.015, 0.719, 10.226], [7.493, 2.953, 6.248], [2.54, 4.374, 13.244], [7.69, 7.134, 10.933], [9.936, 8.267, 10.505], [8.316, 1.414, 12.749], [9.209, 6.753, 8.614], [0.376, 6.528, 6.796], [5.028, 0.92, 8.865], [7.501, 9.688, 11.646], [9.854, 1.72, 9.279], [5.696, 10.062, 8.365], [9.309, 6.097, 7.166], [1.32, 4.409, 7.777], [2.563, 3.501, 14.613], [7.535, 9.806, 22.828], [0.476, 8.866, 15.418], [2.281, 2.07, 24.594], [5.785, 3.442, 23.118], [7.553, 3.233, 19.203], [5.903, 0.641, 20.446], [4.037, 6.025, 24.221], [2.087, 8.512, 21.011], [2.284, 3.44, 23.121], [5.817, 4.338, 15.175], [9.284, 8.692, 23.121], [9.048, 0.625, 20.282], [5.787, 4.88, 24.645], [7.5, 1.84, 20.593], [0.521, 6.941, 20.598], [7.533, 7.28, 22.637], [0.537, 6.027, 24.221], [0.532, 7.279, 22.637], [9.284, 7.321, 24.594], [5.788, 8.34, 20.974], [10.558, 2.447, 16.534], [5.786, 10.13, 24.644], [2.365, 4.5, 19.277], [3.782, 8.205, 19.244], [9.125, 5.849, 20.664], [9.443, 3.14, 20.895], [2.282, 7.32, 24.596], [0.652, 0.193, 19.066], [2.284, 8.691, 23.122], [7.536, 6.026, 24.22], [4.029, 7.279, 22.638], [0.515, 6.31, 15.245], [0.535, 0.777, 24.219], [0.534, 9.804, 22.831], [0.562, 1.793, 20.398], [5.951, 5.766, 20.637], [2.303, 0.637, 20.791], [0.499, 8.158, 19.024], [0.531, 2.028, 22.635], [4.017, 2.959, 18.837], [2.07, 5.805, 17.421], [9.234, 4.468, 19.139], [7.53, 7.064, 20.534], [9.284, 10.13, 24.644], [4.028, 2.028, 22.635], [5.839, 4.328, 19.063], [0.536, 4.556, 22.831], [2.285, 10.129, 24.645], [2.298, 3.174, 20.905], [5.782, 2.071, 24.59], [4.17, 5.589, 18.849], [4.234, 6.862, 20.619], [2.287, 4.878, 24.646], [4.035, 0.777, 24.219], [9.282, 2.071, 24.59], [4.035, 4.555, 22.831], [5.782, 7.321, 24.592], [9.285, 3.442, 23.119], [3.727, 0.438, 15.894], [7.535, 0.778, 24.217], [4.034, 9.804, 22.831], [6.441, 0.753, 17.687], [1.062, 0.799, 16.422], [5.784, 8.692, 23.12], [4.056, 1.708, 20.498], [7.53, 2.031, 22.634], [5.654, 3.158, 20.922], [9.459, 9.482, 19.13], [9.286, 4.88, 24.644], [9.299, 8.396, 20.993], [7.536, 4.557, 22.829], [0.55, 5.317, 19.41], [10.033, 4.644, 17.138], [2.11, 9.926, 15.634], [4.652, 1.776, 17.062], [3.854, 0.286, 18.934], [7.639, 8.378, 19.001], [7.536, 5.716, 18.564], [4.915, 7.46, 14.355], [8.673, 9.909, 17.323], [2.44, 5.914, 20.762], [7.326, 7.326, 17.022], [3.6, 7.374, 17.28], [3.265, 8.049, 15.314], [1.501, 3.982, 15.775], [5.969, 6.219, 15.763], [5.525, 8.325, 17.282], [0.669, 3.59, 11.27], [0.785, 2.905, 18.713], [10.032, 7.606, 13.245], [2.263, 9.625, 19.378], [5.695, 9.558, 18.968], [5.859, 3.638, 17.068], [2.315, 9.144, 17.484]]}, "run_times": ["melt and quench of 2 cells with the learned potential PET-MAD, 64 runs (166 atoms): 2,047 to 6,101 s each on 4 vCPUs (AMD EPYC, Intel Xeon).", "r²SCAN relaxation, 128 runs (166 atoms): 127 to 1,337 s each on 16 vCPUs (AMD EPYC, Intel Xeon).", "HSE06 single point, 4 runs (166 atoms): 655 to 1,292 s each on 16 vCPUs (AMD EPYC, Intel Xeon)."]}